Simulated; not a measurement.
{"property": "core-level binding energies and their shifts (XPS)", "surface": "bare Rh(111)", "species": "ZrCp(NMe2)3 ((cyclopentadienyl)tris(dimethylamido)zirconium), adsorbed whole. 3 of its N are each bonded to 1 Rh of the surface.", "structure_from": "r²SCAN+rVV10 in our DFT code relaxed it, after a search with a learned potential. It's the lowest structure found in which the adsorbate stays whole, and its reactions, which may lead lower, weren't searched for. In that functional it lies at -3.80 eV from the clean slab and the free adsorbate.", "series": ["Core levels after adsorption of compounds of Zr on bare Rh(111), changing the ligands", "Core levels after adsorption of ZrCp(NMe2)3 on the close-packed faces of bare metals, changing the metal"], "slab": "The slab was cut from the bulk crystal, with 4 atomic layers. The lowest 2 are held at the bulk's places. Here its cell has 64 Rh, Zr, 11 C, 23 H and 3 N in all, on 0.99 nm², which makes 1.01 of the added species per nm².", "definition": "A binding energy is the energy that takes one electron out of that atom's core shell, with the other electrons relaxed and the nuclei held, as in the main line of an X-ray photoelectron spectrum (XPS). It counts from the Fermi level. For a shift from a gas, the clean face's work function is added. A shift is this line less the other, so that a positive one is a higher binding energy. Its initial-state part is the change in the depth of the shell's Kohn–Sham level without a hole, and its final-state part is the rest, which is negative where the hole is better screened. Satellites, multiplets and vibrations are left out.", "method": "Plane-wave PAW DFT in VASP 6.6.1, in r²SCAN, RPBE and PBEsol, all on that one structure, with a cutoff of 450 eV, real-space projectors, Gaussian smearing of 0.15 eV, a Γ-centred 3×3 mesh, and the Coulomb kernel cut off across the vacuum. The PAW files are Rh, Zr_sv, C, H and N_GW. Each energy is the difference of two self-consistent total energies, with and without the hole (ΔSCF). The hole is spherical and has no spin, and the rest of the core is frozen. The runs have no spin. The electron goes to the Fermi level. Our own classical correction, for a charge and its mirror image with the calculated dipole, takes out the repulsion of the hole's periodic images. Charges are Bader's, from critic2, and count the hole's own. They're only a rough guide to a shift, since a hole makes its atom's basin swell, and the border between two atoms of one element moves easily. So a species' gain of Bader electrons overstates what the hole draws from the slab, most of all where its atom is bonded to the surface. A bond here is a distance within about 0.4 Å of the sum of two covalent radii.", "scale": "The calculation gives only differences, so each functional is made to match one measured line of each element, which no shift depends on: Zr 3d5/2 at 178.8 eV from the Fermi level in zirconium (as given by the X-Ray Data Booklet); N 1s at 405.52 eV in NH3 gas (as given by Jana and Herbert, 2023); C 1s at 290.84 eV in CH4 gas (as given by Wang and Chong, 2025); Rh 3d5/2 at 307.2 eV from the Fermi level in rhodium (as given by the X-Ray Data Booklet).", "known_errors": "Our lab check was on faces of metals, clean and with atoms or small molecules. r²SCAN missed 19 measured shifts of the substrate's own top atoms by 0.07 eV on average, or 20% of their mean size (RPBE by 0.06 eV and PBEsol by 0.06 eV), and by 0.1 at most, and had the right sign in 15 of the 15 of 0.2 eV or more. It missed 34 binding energies by 0.20 eV on average, or 0.05% (RPBE by 0.26 eV and PBEsol by 0.27 eV), and by 0.7 at most. In a change of those from one species or surface to another it missed by 0.29 eV, or 23% of the changes' mean size. That met our own marks. It had no case like this one, with such a species on this sort of substrate, so these values' errors may be larger. A transition metal's own line in a compound is less sure: r²SCAN missed 6 measured shifts of Ti, Cr, Fe and Co between gases by 0.45 eV on average, or 18% (HSE06 by 0.30 eV). The scale of Zr is set in a metallic crystal, and carries over to other materials less well. On such scales r²SCAN's binding energies of gases were off from measurements by -0.1 to +0.1 eV for Sn, -1.2 to -0.3 eV for Ti, -1.1 to -0.3 eV for Cr, +0.3 to +0.4 eV for Fe and +0.2 to +0.9 eV for Co (at most 0.3%), and no other element was tested. A distance between such a line and another element's has that error too, and shifts between like compounds should be surer. On the molecules by which we chose the PAW files, r²SCAN's shifts differed on average from those of all-electron PySCF, whose whole core relaxes, by 0.05 eV for Zr (2%; 4 molecules; 0.05 eV in the final-state part alone), 0.04 eV for N (1%; 8 molecules; 0.02 eV in the final-state part alone) and 0.05 eV for C (1%; 10 molecules; 0.03 eV in the final-state part alone). No all-electron calculation has tested the frozen core of Rh. In tests on Al, Cu or Ru, a line moved by 0.02 eV on average and 0.07 at most with the holes twice as far apart, at the same coverage (6 holes, in PBEsol); by 0.01 eV on average and 0.02 at most with a finer k-mesh (6 holes, in PBEsol); by 0.04 eV on average and 0.14 at most with a cutoff of 600 eV and exact projectors (6 holes, in r²SCAN). At the top of a tall species the holes' distance moved one by 0.11 eV. No thicker slab of a metal was tested. No shift of a surface species from a free molecule was checked against measurements, and such a one also has the error of the face's vacuum level. The lines are for this coverage, and include the field of the species in the other cells. In three PBEsol tests outside metals, a quarter of the coverage moved a line by 0.14 to 0.37 eV, or 14 to 27% of the species' change to the vacuum level. A line also depends on its structure: bonds 0.02 Å shorter moved one molecule's Hf 4f by 0.22 eV.", "substrate": {"about": "Its own lines are of a hole in a supercell of 64 atoms of the bulk crystal, at the slab's calculated lattice. The scales' crystals have lattices of their own, so even a pure metal's line can differ a little from the one that sets its scale.", "binding_energy_eV": {"Rh 3d5/2": {"r²SCAN": 307.22, "RPBE": 307.22, "PBEsol": 307.22}}, "clean_face's_work_function_eV": {"r²SCAN": 5.14, "RPBE": 4.97, "PBEsol": 5.29}, "work_function_with_the_species_in_r²SCAN_eV": 3.27}, "lines": [{"line": "Zr 3d5/2", "atom": "Zr1", "which_is": "Zr in ZrCp(NMe2)3, bonded to 3 N and 5 C", "atoms_like_it_with_itself": 1, "bond_lengths_ang": {"N": [2.19, 2.2, 2.2], "C": [2.64, 2.65, 2.65, 2.65, 2.67]}, "height_over_the_clean_face's_outermost_heavy_atom_ang": 2.7, "binding_energy_eV": {"r²SCAN": 180.61, "RPBE": 180.44, "PBEsol": 180.33}, "shifts": [{"from": "free ZrCp(NMe2)3's Zr bonded to 3 N and 5 C", "eV": {"r²SCAN": 0.29, "RPBE": 0.15, "PBEsol": 0.43}, "initial-state_part_in_r²SCAN_eV": 2.68, "final-state_part_in_r²SCAN_eV": -2.39}], "in_r²SCAN": {"bader_charge_without_and_with_the_hole_e": [2.15, 1.85], "species'_gain_of_bader_electrons_with_the_hole": 1.0, "correction_for_the_hole's_images_already_included_eV": 0.0}}, {"line": "N 1s", "atom": "N2", "which_is": "N in ZrCp(NMe2)3, bonded to 2 C and Zr, and to Rh of the surface", "atoms_like_it_with_itself": 3, "bond_lengths_ang": {"C": [1.46, 1.46], "Zr": [2.2], "surface Rh": [2.14]}, "height_over_the_clean_face's_outermost_heavy_atom_ang": 2.3, "binding_energy_eV": {"r²SCAN": 398.74, "RPBE": 398.73, "PBEsol": 398.86}, "shifts": [{"from": "free ZrCp(NMe2)3's N bonded to 2 C and Zr (the mean of 3 such atoms, at 402.79 eV in r²SCAN, which lie from 402.59 to 402.92)", "eV": {"r²SCAN": 1.08, "RPBE": 0.96, "PBEsol": 1.16}, "initial-state_part_in_r²SCAN_eV": 3.36, "final-state_part_in_r²SCAN_eV": -2.28}], "in_r²SCAN": {"bader_charge_without_and_with_the_hole_e": [-1.17, -1.18], "species'_gain_of_bader_electrons_with_the_hole": 0.69, "correction_for_the_hole's_images_already_included_eV": -0.01}}, {"line": "C 1s", "atom": "C3", "which_is": "C in ZrCp(NMe2)3, bonded to 3 H and N", "atoms_like_it_with_itself": 6, "bond_lengths_ang": {"H": [1.09, 1.1, 1.11], "N": [1.46]}, "height_over_the_clean_face's_outermost_heavy_atom_ang": 2.7, "binding_energy_eV": {"r²SCAN": 285.45, "RPBE": 285.36, "PBEsol": 285.3}, "shifts": [{"from": "free ZrCp(NMe2)3's C bonded to 3 H and N", "eV": {"r²SCAN": -0.23, "RPBE": -0.4, "PBEsol": -0.21}, "initial-state_part_in_r²SCAN_eV": 2.23, "final-state_part_in_r²SCAN_eV": -2.46}], "in_r²SCAN": {"bader_charge_without_and_with_the_hole_e": [0.31, -0.79], "species'_gain_of_bader_electrons_with_the_hole": 0.6, "range_of_the_like_atoms'_initial-state_shifts_from_this_one_eV": [-0.02, 0.05], "correction_for_the_hole's_images_already_included_eV": -0.01}}, {"line": "C 1s", "atom": "C4", "which_is": "C in ZrCp(NMe2)3, bonded to H, 2 C and Zr", "atoms_like_it_with_itself": 5, "bond_lengths_ang": {"H": [1.08], "C": [1.4, 1.42], "Zr": [2.64]}, "height_over_the_clean_face's_outermost_heavy_atom_ang": 5.1, "doubt": "With a hole in every cell the work function is under 2 eV, so the species probably draws too many electrons. In one such test, putting the holes twice as far apart cut those by 30%, and the line by 0.11 eV. The hole draws much of an electron from the slab, although it lies over 4 Å above the surface. That state may be weak in a spectrum, whose main line would then lie higher.", "binding_energy_eV": {"r²SCAN": 285.07, "RPBE": 284.95, "PBEsol": 285.02}, "shifts": [{"from": "free ZrCp(NMe2)3's C bonded to H, 2 C and Zr", "eV": {"r²SCAN": 0.37, "RPBE": 0.19, "PBEsol": 0.41}, "initial-state_part_in_r²SCAN_eV": 1.91, "final-state_part_in_r²SCAN_eV": -1.54}], "in_r²SCAN": {"bader_charge_without_and_with_the_hole_e": [-0.18, -1.29], "species'_gain_of_bader_electrons_with_the_hole": 0.79, "range_of_the_like_atoms'_initial-state_shifts_from_this_one_eV": [-0.06, 0.04], "correction_for_the_hole's_images_already_included_eV": -0.1}}, {"line": "Rh 3d5/2", "atom": "Rh5", "which_is": "surface Rh bonded to 9 Rh, and to N of the species", "atoms_like_it_with_itself": 3, "bond_lengths_ang": {"Rh": "2.67 to 2.84", "species N": [2.14]}, "height_over_the_clean_face's_outermost_heavy_atom_ang": 0.3, "binding_energy_eV": {"r²SCAN": 307.2, "RPBE": 307.15, "PBEsol": 307.15}, "shifts": [{"from": "the substrate's own line", "eV": {"r²SCAN": -0.02, "RPBE": -0.07, "PBEsol": -0.07}, "initial-state_part_in_r²SCAN_eV": -0.22, "final-state_part_in_r²SCAN_eV": 0.2}], "in_r²SCAN": {"bader_charge_without_and_with_the_hole_e": [0.0, -0.09], "correction_for_the_hole's_images_already_included_eV": 0.0}}], "agreement_of_the_functionals": {"shifts_whose_sign_they_agree_on": 4, "shifts_whose_sign_they_disagree_on": 0, "other_shifts_within_0.1_eV_of_zero_in_one_or_more": 1, "their_mean_span": "0.19 eV, or 48% of the shifts' mean size"}, "clean_face's_top_atoms'_binding_energies_in_r²SCAN_eV": ["Rh bonded to 9 Rh, 0.0 Å deep: 306.79", "Rh bonded to 12 Rh, 2.2 Å deep: 307.41"], "structure": {"about": "In Å, with z along the outward normal. The atoms with lines are numbered, and the rest of the species and the slab's nearest atoms follow.", "cell_ang": [[10.714, 0.0, 0.0], [-5.357, 9.279, 0.0], [0.0, 0.0, 22.0]], "atoms": ["Zr1 0.00 0.00 0.00", "N2 -1.88 -1.06 -0.41", "C3 -1.96 -2.47 -0.02", "C4 0.62 0.92 2.40", "Rh5 -1.38 -0.80 -2.48", "C 0.06 -1.29 2.32", "C -1.13 -0.53 2.36", "C -0.80 0.83 2.39", "C 1.14 -0.38 2.37", "H 0.13 -2.37 2.30", "H -2.13 -0.94 2.40", "H -1.50 1.65 2.45", "H 1.20 1.83 2.47", "H 2.18 -0.64 2.41", "C -3.15 -0.43 -0.07", "H -2.22 -2.57 1.04", "H -2.77 -2.98 -0.59", "H -1.03 -3.00 -0.23", "H -3.41 -0.60 0.98", "H -3.98 -0.88 -0.66", "H -3.14 0.64 -0.28", "C 3.16 -0.41 -0.08", "N 1.89 -1.05 -0.40", "C 1.99 -2.45 0.01", "H 3.44 -0.58 0.97", "H 3.99 -0.86 -0.68", "H 3.15 0.66 -0.28", "H 2.79 -2.97 -0.56", "H 2.25 -2.52 1.08", "H 1.06 -2.99 -0.17", "C -1.16 2.95 0.01", "N 0.01 2.16 -0.39", "C 1.19 2.95 -0.03", "H -1.21 3.89 -0.58", "H -1.08 3.25 1.06", "H -2.09 2.41 -0.16", "H 1.23 3.88 -0.63", "H 1.13 3.27 1.02", "H 2.11 2.40 -0.20", "Rh 4.03 -0.77 -2.77", "Rh -4.04 -0.77 -2.77", "Rh 1.38 -0.80 -2.46", "Rh -0.01 1.59 -2.45", "Rh 1.34 3.88 -2.77", "Rh -1.36 3.88 -2.77", "Rh -2.69 -3.11 -2.77", "Rh 2.68 -3.11 -2.77", "Rh -8.02 1.56 -2.77", "Rh -2.71 1.57 -2.76", "Rh 0.00 -3.12 -2.76", "Rh 0.00 0.00 -4.74", "Rh -2.65 0.00 -4.89", "Rh -1.33 -2.30 -4.89", "Rh 0.00 6.18 -2.77", "Rh -5.36 1.57 -2.77", "Rh -6.69 3.86 -2.76", "Rh -4.04 3.86 -2.76"]}, "run_times": ["the ground state of a slab in VASP, in PBEsol and then RPBE and then r²SCAN (102 atoms): 2,270 s on 16 vCPUs (Intel Xeon).", "a core hole of a slab in VASP, in PBEsol and then RPBE and then r²SCAN, 5 runs (102 atoms): 2,204 to 2,958 s each on 16 vCPUs (AMD EPYC, Intel Xeon)."]}